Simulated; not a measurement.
{"formula": "ScRuSi", "space_group": "P-62m", "property": "electron–phonon coupling and superconductivity", "method": {"name": "Harmonic phonons and their coupling to the electrons by linear response in r²SCAN, without spin–orbit coupling, and then the isotropic Eliashberg equations, with an assumed μ* of 0.13, the conventional value (arXiv:cond-mat/9604124), which we take at the phonons' root mean square energy", "program": "dft", "known_error": "In our tests on 39 superconductors it gave 0.3 to 5.5 times the measured transition temperature, and typically 1.3 times, on 20 its λ was typically 1.5 times the value inferred from experiment, and a few metals that hardly superconduct, or don't, got transitions of up to 12 K."}, "notes": ["The mesh of phonons stands for a supercell 13 Å wide. The electrons' smearing of 0.4 eV, with which the phonons were calculated, can hide a weak charge-density wave. For the sums over the Fermi surface, the phonons and their coupling were interpolated onto a much denser mesh.", "A transition temperature of zero means that none was found down to 0.1 K.", "Our own script gets the gap at 0 K, which is Δ and not 2Δ, from the isotropic transition by Mitrović's fit, the coherence length from that gap, and the penetration depth from λ and the plasma energy, as means over directions for a crystal without defects."], "caution": "Some of these results are doubtful; see the notes after them.", "structure": {"cell": {"a": 6.894, "c": 3.357}, "sites": [["Sc", "3f", 0.4009, 0, 0], ["Ru", "3g", 0.7484, 0, 0.5], ["Si", "1a", 0, 0, 0], ["Si", "2d", "1/3", "2/3", 0.5]], "relaxed_in": "r²SCAN", "starting_structure": "a calculated one from the Materials Project"}, "values": {"electron_phonon_coupling_lambda": 0.35, "lambda_by_the_element_that_moves": {"Sc": 0.14, "Ru": 0.1, "Si": 0.11}, "three_lowest_branches_share_of_lambda_percent": 14, "most_strongly_coupled_share_of_the_zone_that_gives_half_of_lambda_percent": 19, "superconducting_temperature_K": 0.14, "superconducting_temperature_at_other_mu_star_K": {"0.10": 0.46, "0.16": 0}, "superconducting_temperature_anisotropic_K": 0.16, "superconducting_temperature_by_mcmillans_formula_K": 0.16, "superconducting_temperature_by_allen_and_dynes_formula_K": 0.16, "superconducting_gap_meV": 0.021, "london_penetration_depth_nm": 94, "coherence_length_nm": 3200, "sommerfeld_coefficient_with_phonon_enhancement_mJ_per_K2_per_mol_of_formula_units": 1.8, "states_of_both_spins_at_fermi_level_per_eV_per_atom": 0.19, "plasma_energy_eV": 2.4, "root_mean_square_fermi_speed_1e6_m_per_s": 0.43, "coupling_weighted_logarithmic_mean_phonon_energy_meV": 26, "coupling_weighted_root_mean_square_phonon_energy_meV": 30, "lambda_times_mean_square_phonon_energy_meV2": 310, "phonon_energy_below_which_half_of_lambda_lies_meV": 28, "highest_phonon_energy_meV": 55}, "measured": ["Measured on ScRuSi (Pnma): Sommerfeld coefficient 4.03 mJ/(K² mol of atoms) (from 1.8 to 6 K, from the heat capacity, on a polycrystal).", "Measured on ScRuSi (Pnma): superconducting temperature 2.35 K (with a transition spread from 2.0 to 2.9 K, from the heat capacity's jump, on a polycrystal)."], "ground_state": {"method": "r²SCAN", "program": "dft", "energy_above_hull_meV_per_atom": 0, "magnetic_order": "none"}, "notes_on_the_results": {"notes": ["The density of states is averaged over much less than 0.1 eV, and a mean over that range differs from it.", "The anisotropic transition temperature is from equations that let the gap vary over the Fermi surface, and follow the density of states away from the Fermi level. At a quarter of that temperature, the middle 90% of the states at the Fermi level have gaps of 0.019 to 0.029 meV, a spread of 42% of their mean. With a transition under 1 K, that spread is unsure, and isn't among the values.", "With an eighth of the points on the mesh for the Fermi surface, λ comes out 3% lower, and the transition 0.1 K lower. The full mesh's density of states is within 3% of the converged one. The phonons' own mesh wasn't refined.", "The remaining notes are on the crystal's structure and ground state.", "Learned potentials relaxed some other structures of this formula and put them higher, and DFT didn't calculate them, so one may still be lower."]}, "run_times": {"this_property": ["r²SCAN single point, 2 runs (9 atoms): 6 s (112 k-points) and 16 s (735 k-points) on 4 vCPUs (AMD EPYC).", "r²SCAN relaxation (9 atoms, 396 k-points, 2 steps): 15 s on 4 vCPUs (AMD EPYC).", "r²SCAN DFPT electron–phonon coupling with its ground state, Boltzmann resistivity and Eliashberg equations (9 atoms, 128 k-points, 16-point q-mesh, 3,456-point fine k- and q-mesh): 9.4 min on 16 vCPUs (AMD EPYC).", "Together these used 2.6 vCPU-hours."]}}